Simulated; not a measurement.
{"series": "Ni(tmeda)Cl2* + AlH3* → Ni(tmeda)Cl* + AlH3Cl* (tmeda is tetramethylethylenediamine, C6H16N2), on the clean faces of conductors", "what_changes": "the face", "about": "These values are gathered from the members' own records, and the series may have further members that aren't given here. A pair of members is compared in the methods that have both. The methods disagree on it if two put it in opposite orders, each by more than any stated margin, and it's otherwise too close to tell if one is within that margin. Signs are counted likewise. A percentage is null where the mean size is within the margin. Agreement between methods doesn't show that they're right.", "quantities": [{"quantity": "the reaction's energy, in eV", "methods_and_checks": ["Plane-wave PAW DFT. rev-vdW-DF2 made the structures and vibrations, from starts that learned potentials proposed, and r²SCAN+rVV10, optB88-vdW and RPBE are single points on those structures. optB88-vdW is close kin to rev-vdW-DF2, so their agreement shows little, and RPBE has no dispersion, so it binds large fragments too weakly. A star marks what is adsorbed. Each fragment is alone in its cell on a clean face, where a film that grows is crowded and rough. Energies are electronic, with no zero-point energy unless they say so. Against 9 binding energies of H, O and small molecules on Ru, Rh and Ir, derived from measurements, the mean absolute error was 0.33 eV (29% of the mean size) in rev-vdW-DF2, 0.49 (43%) in r²SCAN+rVV10, 0.33 (29%) in optB88-vdW and 0.29 (25%) in RPBE. In rev-vdW-DF2, all of them were too strong. RPBE's error is mostly that of NH₃ and two alkanes, which it binds too weakly or not at all. In rev-vdW-DF2, 7 differences between them of over 0.2 eV (0.61 on average) were 25% off, and 100% had the right sign. So rev-vdW-DF2 missed our pass mark (0.2 eV and 25%, with differences under 50% off and 85% right in sign). Trends between faces are barely tested. No measured case had a halogen, a precursor or a large ligand, or was on Mo or a compound. In all 26 whole reactions that were checked against tabulated enthalpies (of metal halides, carbonyls and RuO₄), all four methods put the way from the gaseous precursor to the film too far uphill, by a mean 1.6 to 1.9 eV a molecule (47% to 57% of the mean size). Their spread doesn't show this error, and how it's shared among the steps is unknown."], "members": [{"member": "NiAl(100)", "rev-vdW-DF2": -0.15, "r²SCAN+rVV10": -0.13, "optB88-vdW": -0.17, "RPBE": -0.46}, {"member": "NiAl(110)", "note": "Ni(tmeda)Cl2* is taken as it lands from the gas, with no full bond from its Ni to the slab. A form with one may be much lower, and may be the one in which it lands on another face.", "rev-vdW-DF2": -1.54, "r²SCAN+rVV10": -1.33, "optB88-vdW": -1.43, "RPBE": -1.35}, {"member": "Ni₂Al₃(10-11)", "rev-vdW-DF2": -0.4, "r²SCAN+rVV10": -0.51, "optB88-vdW": -0.39, "RPBE": -0.73}], "agreement": {"margin": 0.05, "all methods but RPBE": {"on_each_member's_sign": {"agree": 3, "disagree": 0}, "on_each_pair's_order": {"agree": 3, "disagree": 0}}, "all methods": {"on_each_member's_sign": {"agree": 3, "disagree": 0}, "on_each_pair's_order": {"agree": 3, "disagree": 0}}, "r²SCAN+rVV10 against rev-vdW-DF2": {"on_each_member's_sign": {"agree": 3, "disagree": 0}, "on_each_pair's_order": {"agree": 3, "disagree": 0}, "mean_difference": 0.04, "mean_absolute_difference_as_percent_of_the_mean_size": 16.3, "mean_absolute_difference_in_changes_between_members_as_percent_of_their_mean_size": 23.0}, "optB88-vdW against rev-vdW-DF2": {"on_each_member's_sign": {"agree": 3, "disagree": 0}, "on_each_pair's_order": {"agree": 3, "disagree": 0}, "mean_difference": 0.0333, "mean_absolute_difference_as_percent_of_the_mean_size": 6.7, "mean_absolute_difference_in_changes_between_members_as_percent_of_their_mean_size": 9.4}, "RPBE against rev-vdW-DF2": {"on_each_member's_sign": {"agree": 3, "disagree": 0}, "on_each_pair's_order": {"agree": 3, "disagree": 0}, "mean_difference": -0.15, "mean_absolute_difference_as_percent_of_the_mean_size": 39.7, "mean_absolute_difference_in_changes_between_members_as_percent_of_their_mean_size": 37.4}}}, {"quantity": "the barrier, as the rise from the reactants to the highest of them, the top and the products, in eV", "methods_and_checks": ["Plane-wave PAW DFT. rev-vdW-DF2 made the structures and vibrations, from starts that learned potentials proposed, and r²SCAN+rVV10, optB88-vdW and RPBE are single points on those structures. optB88-vdW is close kin to rev-vdW-DF2, so their agreement shows little, and RPBE has no dispersion, so it binds large fragments too weakly. A star marks what is adsorbed. Each fragment is alone in its cell on a clean face, where a film that grows is crowded and rough. Energies are electronic, with no zero-point energy unless they say so. Against 15 barriers of small molecules on Ru, Rh, Ir and NiAl, derived from measurements (three are those of functionals that match molecular beams, one of them RPBE), the mean absolute error was 0.41 eV (46% of the mean size) in rev-vdW-DF2, 0.50 (55%) in r²SCAN+rVV10, 0.35 (39%) in optB88-vdW and 0.16 (18%) in RPBE. On average rev-vdW-DF2 put the 7 from the gas 0.56 eV (77%) too low, the 5 splittings on the surface 0.29 eV (31%) too low and the 3 recombinations 0.28 eV (22%) too high. In rev-vdW-DF2, 29 differences between them of over 0.2 eV (0.87 on average) were 58% off, and 86% had the right sign. So rev-vdW-DF2 missed our pass mark (0.2 eV and 25%, with differences under 50% off and 85% right in sign). RPBE met it. Trends between faces are barely tested. No measured case had a halogen, a precursor or a large ligand, or was on Mo or a silicide. In all 26 whole reactions that were checked against tabulated enthalpies (of metal halides, carbonyls and RuO₄), all four methods put the way from the gaseous precursor to the film too far uphill, by a mean 1.6 to 1.9 eV a molecule (47% to 57% of the mean size). Their spread doesn't show this error, and how it's shared among the steps is unknown."], "members": [{"member": "NiAl(100)", "rev-vdW-DF2": 0.54, "r²SCAN+rVV10": 0.62, "optB88-vdW": 0.52, "RPBE": 0.53}, {"member": "NiAl(110)", "note": "Further bonds part past its top. Ni(tmeda)Cl2* is taken as it lands from the gas, with no full bond from its Ni to the slab. A form with one may be much lower, and may be the one in which it lands on another face. On a rigid slab the saddle has no imaginary mode, so its lowest one is left out of the rates.", "rev-vdW-DF2": 0.03, "r²SCAN+rVV10": 0.0, "optB88-vdW": 0.1, "RPBE": 0.23}, {"member": "Ni₂Al₃(10-11)", "note": "The Ni–Cl distance is already 2.73 Å in the minimum before this saddle, which is past what counts as a bond. ", "rev-vdW-DF2": 0.62, "r²SCAN+rVV10": 0.73, "optB88-vdW": 0.6, "RPBE": 0.59}], "agreement": {"margin": 0.05, "all methods but RPBE": {"on_each_member's_sign": {"agree": 2, "disagree": 0, "too_close_to_tell": 1}, "on_each_pair's_order": {"agree": 3, "disagree": 0}}, "all methods": {"on_each_member's_sign": {"agree": 2, "disagree": 0, "too_close_to_tell": 1}, "on_each_pair's_order": {"agree": 3, "disagree": 0}}, "r²SCAN+rVV10 against rev-vdW-DF2": {"on_each_member's_sign": {"agree": 2, "disagree": 0, "too_close_to_tell": 1}, "on_each_pair's_order": {"agree": 3, "disagree": 0}, "mean_difference": 0.0533, "mean_absolute_difference_as_percent_of_the_mean_size": 18.5, "mean_absolute_difference_in_changes_between_members_as_percent_of_their_mean_size": 23.7}, "optB88-vdW against rev-vdW-DF2": {"on_each_member's_sign": {"agree": 2, "disagree": 0, "too_close_to_tell": 1}, "on_each_pair's_order": {"agree": 3, "disagree": 0}, "mean_difference": 0.01, "mean_absolute_difference_as_percent_of_the_mean_size": 9.2, "mean_absolute_difference_in_changes_between_members_as_percent_of_their_mean_size": 15.3}, "RPBE against rev-vdW-DF2": {"on_each_member's_sign": {"agree": 2, "disagree": 0, "too_close_to_tell": 1}, "on_each_pair's_order": {"agree": 3, "disagree": 0}, "mean_difference": 0.0533, "mean_absolute_difference_as_percent_of_the_mean_size": 20.2, "mean_absolute_difference_in_changes_between_members_as_percent_of_their_mean_size": 39.0}}}]}